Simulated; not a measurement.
{"formula": "Ti2GaAl3", "space_group": "Cmmm", "property": "optical response and colour of a metal", "method": {"name": "r²SCAN", "program": "dft", "known_error": "In our tests on 21 metals, its reflectance near 633 nm missed the measured one by 4 percentage points in the median, but by 19 to 28 in copper, TiN and AuAl₂, and in an earlier test by 38 in VN."}, "notes": ["The spectrum is that of independent particles, without local fields or spin–orbit coupling. The free electrons' damping isn't calculated, but taken as 0.1 eV. The transitions between bands are smeared by 0.1 eV, and their lifetimes, which would smooth peaks and dips, are left out.", "A reflectance is a flat surface's at normal incidence, and the colour is that of its mirror reflection in daylight. They and ε are means over polarisations. The film is free-standing and has that mean ε, and the sunlight is AM1.5G. The sphere is far smaller than the wavelength, and a value for a range is a mean over photon energy.", "The lowest plasmon is taken as the first energy at which ε₁ rises through zero with an ε₂ under 2, or under 5 if that zero is sharp. The strongest peak of energy loss can lie far higher. Over 8 eV ε₁ often grazes zero, so the plasmon can be many eV wide, and another zero could have counted. Its energy hasn't been tested against measurement."], "structure": {"cell": {"a": 3.877, "b": 12.133, "c": 3.987}, "sites": [["Ti", "4i", 0, 0.3451, 0], ["Ga", "2a", 0, 0, 0], ["Al", "2c", 0.5, 0, 0.5], ["Al", "4j", 0, 0.1743, 0.5]], "relaxed_in": "r²SCAN", "starting_structure": "a guess, made by putting other elements into another crystal's structure, and relaxing or resizing it with learned potentials"}, "values": {"unscreened_plasma_energy_of_free_electrons_eV": 3.63, "least_unscreened_plasma_energy_over_polarisations_eV": 3.09, "polarisation_of_plasmon_and_onset": "along a", "lowest_plasmon_eV": 16.45, "interband_onset_eV": null, "reflectance_percent": {"450 nm": 47, "550 nm": 57, "633 nm": 55, "650 nm": 55}, "permittivity_at_633_nm": {"ε1": 2.1, "ε2": 23}, "interband_ε2": {"0.5 eV": 60, "0.75 eV": 47, "1 eV": 34, "1.25 eV": 25, "1.5 eV": 21, "2 eV": 23, "3 eV": 13, "5 eV": 18}, "colour_CIELAB": {"L*": 79, "a*": -3, "b*": 8, "C*": 8}, "sunlight_absorbed_by_an_opaque_piece_percent": 44, "daylight_through_a_10_nm_film_percent": 22, "width_of_hyperbolic_range_eV": 0.0, "absorption_of_a_small_sphere_in_water_um2_per_um3": {"400 to 700 nm": 15, "700 to 1350 nm": 5.5}, "mean_interband_ε2_from_800_to_2500_nm": 35}, "ground_state": {"method": "r²SCAN", "program": "dft", "energy_above_hull_meV_per_atom": 1, "magnetic_order": "none"}, "notes_on_the_results": {"notes": ["The free electrons' plasma energy is 3.63 eV (4.1 along a, 3.6 along b and 3.1 along c). The plasmon is given for light polarised along a, where the crystal conducts best. That polarisation's ε₁ first rises through zero at 1.37 eV, but with an ε₂ of 26 that is too damped to count as a plasmon. The lowest zero that is sharp, or has little loss, is the plasmon at 16.45 eV.", "Up to 8 eV, the mean ε₂ of the transitions between bands has a local peak of 18 at 5.1 eV. For light polarised along a, the ε₂ of the transitions between bands is already over 1 at 0.3 eV, the lowest energy that is looked at, so no onset is given. A clear window, in which it stays under 1 just above the plasmon, is looked for only where the plasmon lies under 5 eV.", "At 633 nm, by axis, ε is −3.0 + 26i along a, −2.9 + 28i along b and 12 + 17i along c. Depending on the polarisation, it reflects 60% along a, 61% along b and 46% along c, a contrast of 15 points.", "The absorption of a small sphere of it in water has no strong, clear peak between 0.5 and 5 eV. The sphere's plasmon needs ε₁ near −3.5 and a small ε₂.", "From 1.85 eV to 2.94 eV, ε₁ is negative for one polarisation and positive for another, and that is the widest of several such stretches. But to count as hyperbolic it has to be larger in size than ε₂ in both, and no such range is 0.05 eV wide. Within that stretch it comes nearest at 2.28 eV, where ε is −4.2 + 17i along a, −5.7 + 19i along b and 8.1 + 25i along c."]}, "run_times": {"this_property": ["r²SCAN single point with independent-particle optics (6 atoms, 648 k-points, 39 empty bands, k·p interpolation between the k-points): 6.0 min on 4 vCPUs (AMD EPYC)."]}}